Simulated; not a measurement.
{"series": "Core levels after adsorption of the monoaminosilanes on Mo(110), with half a layer of O in threefold hollows (2×1)", "what_changes": "the amino group", "about": "These values are gathered from the members' own records, and the series may have further members that aren't given here. A pair of members is compared in the methods that have both. The methods disagree on it if two put it in opposite orders, each by more than any stated margin, and it's otherwise too close to tell if one is within that margin. Signs are counted likewise. A percentage is null where the mean size is within the margin. Agreement between methods doesn't show that they're right.", "quantities": [{"quantity": "Si 2p3/2 binding energy from the Fermi level, in eV", "methods_and_checks": ["Plane-wave PAW DFT in VASP 6.6.1, as the difference of total energies with and without a core hole, corrected on a surface for the hole's periodic images. Each functional takes the same structure, which r²SCAN+rVV10 in our DFT code relaxed, mostly from a learned potential's proposal. Each element's binding energies are tied to one measured line, so the functionals' agreement on their size shows little, and it's their changes between members that test them. The runs have a frozen core, and on our test molecules r²SCAN's 2p shifts of Al, Si, P and S were on average 6 to 7% larger than all-electron PySCF's, by up to 0.6 eV, and some metals' were off by as large a share or more. A small shift whose initial- and final-state parts nearly cancel can be off by a larger one. A member with unlike atoms of an element gives the sort that its note names. Unless the quantity names an element, that atom can be of another element from one member to the next, as the one that binds comes first. Outside metals each face has its own zero, its vacuum level, so a change of binding energy between faces includes that of their potentials, and spectra wouldn't show it as it stands. Members can differ in their site and coverage, and their own records have the known errors."], "members": [{"member": "SiH3(NMe2)", "note": "2p3/2 of Si in SiH3(NMe2), bonded to 3 H and N; its sort is unchecked against measurements", "r²SCAN": 100.74, "RPBE": 100.74, "PBEsol": 100.67}, {"member": "SiH3(NiPr2)", "note": "2p3/2 of Si in SiH3(NiPr2), bonded to 3 H and N; its sort is unchecked against measurements", "r²SCAN": 100.67, "RPBE": 100.68, "PBEsol": 100.6}, {"member": "SiH3(NSi2H6)", "note": "2p3/2 of Si in SiH3(NSi2H6), bonded to 3 H and N; the mean of 1 at 101.29 and 2 at 101.06 in r²SCAN; its sort is unchecked against measurements", "r²SCAN": 101.14, "RPBE": 101.12, "PBEsol": 101.0}], "agreement": {"margin": 0.1, "all methods": {"on_each_member's_sign": {"agree": 3, "disagree": 0}, "on_each_pair's_order": {"agree": 2, "disagree": 0, "too_close_to_tell": 1}}, "RPBE against r²SCAN": {"on_each_member's_sign": {"agree": 3, "disagree": 0}, "on_each_pair's_order": {"agree": 2, "disagree": 0, "too_close_to_tell": 1}, "mean_difference": -0.00333, "mean_absolute_difference_as_percent_of_the_mean_size": 0.0, "mean_absolute_difference_in_changes_between_members_as_percent_of_their_mean_size": 6.4}, "PBEsol against r²SCAN": {"on_each_member's_sign": {"agree": 3, "disagree": 0}, "on_each_pair's_order": {"agree": 2, "disagree": 0, "too_close_to_tell": 1}, "mean_difference": -0.0933, "mean_absolute_difference_as_percent_of_the_mean_size": 0.1, "mean_absolute_difference_in_changes_between_members_as_percent_of_their_mean_size": 14.9}}}, {"quantity": "shift of the named atom's line from the free molecule's, in eV", "methods_and_checks": ["Plane-wave PAW DFT in VASP 6.6.1, as the difference of total energies with and without a core hole, corrected on a surface for the hole's periodic images. Each functional takes the same structure, which r²SCAN+rVV10 in our DFT code relaxed, mostly from a learned potential's proposal. Each element's binding energies are tied to one measured line, so the functionals' agreement on their size shows little, and it's their changes between members that test them. The runs have a frozen core, and on our test molecules r²SCAN's 2p shifts of Al, Si, P and S were on average 6 to 7% larger than all-electron PySCF's, by up to 0.6 eV, and some metals' were off by as large a share or more. A small shift whose initial- and final-state parts nearly cancel can be off by a larger one. A member with unlike atoms of an element gives the sort that its note names. Unless the quantity names an element, that atom can be of another element from one member to the next, as the one that binds comes first. Outside metals each face has its own zero, its vacuum level, so a change of binding energy between faces includes that of their potentials, and spectra wouldn't show it as it stands. Members can differ in their site and coverage, and their own records have the known errors."], "members": [{"member": "SiH3(NMe2)", "note": "2p3/2 of Si in SiH3(NMe2), bonded to 3 H and N; counted from free SiH3(NMe2)'s Si bonded to 3 H and N; its sort is unchecked against measurements", "r²SCAN": -0.88, "RPBE": -1.01, "PBEsol": -0.86}, {"member": "SiH3(NiPr2)", "note": "2p3/2 of Si in SiH3(NiPr2), bonded to 3 H and N; counted from free SiH3(NiPr2)'s Si bonded to 3 H and N; its sort is unchecked against measurements", "r²SCAN": -0.64, "RPBE": -0.76, "PBEsol": -0.62}, {"member": "SiH3(NSi2H6)", "note": "2p3/2 of Si in SiH3(NSi2H6), bonded to 3 H and N; the mean of 1 at -0.78 and 2 at -1.00 in r²SCAN; counted from free SiH3(NSi2H6)'s Si bonded to 3 H and N; its sort is unchecked against measurements", "r²SCAN": -0.93, "RPBE": -1.06, "PBEsol": -0.95}], "agreement": {"margin": 0.1, "all methods": {"on_each_member's_sign": {"agree": 3, "disagree": 0}, "on_each_pair's_order": {"agree": 2, "disagree": 0, "too_close_to_tell": 1}}, "RPBE against r²SCAN": {"on_each_member's_sign": {"agree": 3, "disagree": 0}, "on_each_pair's_order": {"agree": 2, "disagree": 0, "too_close_to_tell": 1}, "mean_difference": -0.127, "mean_absolute_difference_as_percent_of_the_mean_size": 15.5, "mean_absolute_difference_in_changes_between_members_as_percent_of_their_mean_size": 3.4}, "PBEsol against r²SCAN": {"on_each_member's_sign": {"agree": 3, "disagree": 0}, "on_each_pair's_order": {"agree": 2, "disagree": 0, "too_close_to_tell": 1}, "mean_difference": 0.00667, "mean_absolute_difference_as_percent_of_the_mean_size": 2.4, "mean_absolute_difference_in_changes_between_members_as_percent_of_their_mean_size": 13.8}}}, {"quantity": "N 1s binding energy from the Fermi level, in eV", "methods_and_checks": ["Plane-wave PAW DFT in VASP 6.6.1, as the difference of total energies with and without a core hole, corrected on a surface for the hole's periodic images. Each functional takes the same structure, which r²SCAN+rVV10 in our DFT code relaxed, mostly from a learned potential's proposal. Each element's binding energies are tied to one measured line, so the functionals' agreement on their size shows little, and it's their changes between members that test them. The runs have a frozen core, and on our test molecules r²SCAN's 2p shifts of Al, Si, P and S were on average 6 to 7% larger than all-electron PySCF's, by up to 0.6 eV, and some metals' were off by as large a share or more. A small shift whose initial- and final-state parts nearly cancel can be off by a larger one. A member with unlike atoms of an element gives the sort that its note names. Unless the quantity names an element, that atom can be of another element from one member to the next, as the one that binds comes first. Outside metals each face has its own zero, its vacuum level, so a change of binding energy between faces includes that of their potentials, and spectra wouldn't show it as it stands. Members can differ in their site and coverage, and their own records have the known errors."], "members": [{"member": "SiH3(NMe2)", "note": "1s of N in SiH3(NMe2), bonded to 2 C and Si; its sort is unchecked against measurements", "r²SCAN": 398.64, "RPBE": 398.71, "PBEsol": 398.76}, {"member": "SiH3(NiPr2)", "note": "1s of N in SiH3(NiPr2), bonded to 2 C and Si; its own record has a doubt; its sort is unchecked against measurements. With a hole in every cell the work function is under 2 eV, so the species probably draws too many electrons.", "r²SCAN": 398.25, "RPBE": 398.33, "PBEsol": 398.38}, {"member": "SiH3(NSi2H6)", "note": "1s of N in SiH3(NSi2H6), bonded to 3 Si; its sort is unchecked against measurements", "r²SCAN": 398.12, "RPBE": 398.11, "PBEsol": 398.16}], "agreement": {"margin": 0.1, "all methods": {"on_each_member's_sign": {"agree": 3, "disagree": 0}, "on_each_pair's_order": {"agree": 3, "disagree": 0}}, "RPBE against r²SCAN": {"on_each_member's_sign": {"agree": 3, "disagree": 0}, "on_each_pair's_order": {"agree": 3, "disagree": 0}, "mean_difference": 0.0467, "mean_absolute_difference_as_percent_of_the_mean_size": 0.0, "mean_absolute_difference_in_changes_between_members_as_percent_of_their_mean_size": 17.3}, "PBEsol against r²SCAN": {"on_each_member's_sign": {"agree": 3, "disagree": 0}, "on_each_pair's_order": {"agree": 3, "disagree": 0}, "mean_difference": 0.0967, "mean_absolute_difference_as_percent_of_the_mean_size": 0.0, "mean_absolute_difference_in_changes_between_members_as_percent_of_their_mean_size": 17.3}}}, {"quantity": "C 1s binding energy from the Fermi level, in eV", "methods_and_checks": ["Plane-wave PAW DFT in VASP 6.6.1, as the difference of total energies with and without a core hole, corrected on a surface for the hole's periodic images. Each functional takes the same structure, which r²SCAN+rVV10 in our DFT code relaxed, mostly from a learned potential's proposal. Each element's binding energies are tied to one measured line, so the functionals' agreement on their size shows little, and it's their changes between members that test them. The runs have a frozen core, and on our test molecules r²SCAN's 2p shifts of Al, Si, P and S were on average 6 to 7% larger than all-electron PySCF's, by up to 0.6 eV, and some metals' were off by as large a share or more. A small shift whose initial- and final-state parts nearly cancel can be off by a larger one. A member with unlike atoms of an element gives the sort that its note names. Unless the quantity names an element, that atom can be of another element from one member to the next, as the one that binds comes first. Outside metals each face has its own zero, its vacuum level, so a change of binding energy between faces includes that of their potentials, and spectra wouldn't show it as it stands. Members can differ in their site and coverage, and their own records have the known errors."], "members": [{"member": "SiH3(NMe2)", "note": "1s of C in SiH3(NMe2), bonded to 3 H and N; its own record has a doubt; its sort is unchecked against measurements. With a hole in every cell the work function is under 2 eV, so the species probably draws too many electrons.", "r²SCAN": 285.73, "RPBE": 285.8, "PBEsol": 285.67}, {"member": "SiH3(NiPr2)", "note": "1s of C in SiH3(NiPr2), bonded to H, N and 2 C; its own record has a doubt; its sort is unchecked against measurements. With a hole in every cell the work function is under 2 eV, so the species probably draws too many electrons.", "r²SCAN": 286.03, "RPBE": 286.2, "PBEsol": 286.08}], "agreement": {"margin": 0.1, "all methods": {"on_each_member's_sign": {"agree": 2, "disagree": 0}, "on_each_pair's_order": {"agree": 1, "disagree": 0}}, "RPBE against r²SCAN": {"on_each_member's_sign": {"agree": 2, "disagree": 0}, "on_each_pair's_order": {"agree": 1, "disagree": 0}, "mean_difference": 0.12, "mean_absolute_difference_as_percent_of_the_mean_size": 0.0, "mean_absolute_difference_in_changes_between_members_as_percent_of_their_mean_size": 33.3}, "PBEsol against r²SCAN": {"on_each_member's_sign": {"agree": 2, "disagree": 0}, "on_each_pair's_order": {"agree": 1, "disagree": 0}, "mean_difference": -0.005, "mean_absolute_difference_as_percent_of_the_mean_size": 0.0, "mean_absolute_difference_in_changes_between_members_as_percent_of_their_mean_size": 36.7}}}, {"quantity": "shift from the substrate's own line, of a surface atom that the species has changed, in eV", "methods_and_checks": ["Plane-wave PAW DFT in VASP 6.6.1, as the difference of total energies with and without a core hole, corrected on a surface for the hole's periodic images. Each functional takes the same structure, which r²SCAN+rVV10 in our DFT code relaxed, mostly from a learned potential's proposal. Each element's binding energies are tied to one measured line, so the functionals' agreement on their size shows little, and it's their changes between members that test them. The runs have a frozen core, and on our test molecules r²SCAN's 2p shifts of Al, Si, P and S were on average 6 to 7% larger than all-electron PySCF's, by up to 0.6 eV, and some metals' were off by as large a share or more. A small shift whose initial- and final-state parts nearly cancel can be off by a larger one. A member with unlike atoms of an element gives the sort that its note names. Unless the quantity names an element, that atom can be of another element from one member to the next, as the one that binds comes first. Outside metals each face has its own zero, its vacuum level, so a change of binding energy between faces includes that of their potentials, and spectra wouldn't show it as it stands. Members can differ in their site and coverage, and their own records have the known errors."], "members": [{"member": "SiH3(NMe2)", "note": "3d5/2 of surface Mo bonded to H, O and 10 Mo; its sort is unchecked against measurements", "r²SCAN": 0.14, "RPBE": 0.1, "PBEsol": 0.09}, {"member": "SiH3(NiPr2)", "note": "3d5/2 of surface Mo bonded to H, O and 10 Mo; its sort is unchecked against measurements", "r²SCAN": 0.13, "RPBE": 0.1, "PBEsol": 0.09}, {"member": "SiH3(NSi2H6)", "note": "3d5/2 of surface Mo bonded to H, O and 10 Mo; its sort is unchecked against measurements", "r²SCAN": 0.12, "RPBE": 0.09, "PBEsol": 0.09}], "agreement": {"margin": 0.1, "all methods": {"on_each_member's_sign": {"agree": 0, "disagree": 0, "too_close_to_tell": 3}, "on_each_pair's_order": {"agree": 0, "disagree": 0, "too_close_to_tell": 3}}, "RPBE against r²SCAN": {"on_each_member's_sign": {"agree": 0, "disagree": 0, "too_close_to_tell": 3}, "on_each_pair's_order": {"agree": 0, "disagree": 0, "too_close_to_tell": 3}, "mean_difference": -0.0333, "mean_absolute_difference_as_percent_of_the_mean_size": 25.6, "mean_absolute_difference_in_changes_between_members_as_percent_of_their_mean_size": null}, "PBEsol against r²SCAN": {"on_each_member's_sign": {"agree": 0, "disagree": 0, "too_close_to_tell": 3}, "on_each_pair's_order": {"agree": 0, "disagree": 0, "too_close_to_tell": 3}, "mean_difference": -0.04, "mean_absolute_difference_as_percent_of_the_mean_size": 30.8, "mean_absolute_difference_in_changes_between_members_as_percent_of_their_mean_size": null}}}]}